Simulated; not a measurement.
{"formula": "Sr6CdSn(BO3)6", "space_group": "R-3", "property": "refractive index and optical absorption", "method": {"name": "r²SCAN by independent particles, moved to HSE06's gap, without excitons, local fields, phonons or spin–orbit coupling", "program": "dft", "known_error": "In our tests on 54 crystals with direct gaps over 1.2 eV, it missed the refractive index measured below the gap by 3% on average, while Abbe numbers were about a quarter too high, and absorption near the edge was often only half the measured."}, "notes": ["The remaining notes are on the crystal's structure and ground state.", "The gap in r²SCAN is typically 20 to 30% too narrow, by our tests."], "values": {"refractive_index_at_long_wavelengths": 1.73, "electronic_permittivity": 2.98, "refractive_index_at_589_nm": 1.74, "refractive_index_at_589_nm_by_polarisation": {"across c": 1.74, "along c": 1.75}, "birefringence_at_long_wavelengths": 0.005, "birefringence_at_589_nm": 0.006, "abbe_number": 61, "onset_of_direct_absorption_at_1_per_μm_eV": 6.22, "onset_above_band_gap_eV": 0.65, "onset_of_direct_absorption_at_10_per_μm_eV": 6.94, "direct_absorption_at_589_nm_per_μm": 0, "efficiency_of_an_ideal_solar_cell_0.5_μm_thick_by_direct_absorption_percent": 0.0}, "structure": {"cell": {"a": 12.254, "c": 9.199}, "sites": [["Sr", "18f", 0.0324, 0.4661, 0.3078], ["Cd", "3a", 0, 0, 0], ["Sn", "3b", 0, 0, 0.5], ["B", "18f", 0.0573, 0.1916, 0.2392], ["O", "18f", 0.0105, 0.264, 0.1868], ["O", "18f", 0.0285, 0.8677, 0.1591], ["O", "18f", 0.0371, 0.1591, 0.3874]], "relaxed_in": "r²SCAN", "starting_structure": "a calculated one from the Materials Cloud three-dimensional crystals database, as copied in the data set Massive Atomic Diversity"}, "ground_state": {"method": "r²SCAN", "program": "dft", "energy_above_hull_meV_per_atom": 0, "magnetic_order": "none"}, "notes_on_the_results": {"notes": ["Every transition is moved up by 1.13 eV, which makes the least direct gap 5.70 eV, as in HSE06. The band gap in HSE06 is 5.58 eV, and without phonons nothing is absorbed between the two.", "The transition across r²SCAN's least direct gap, at Γ, is forbidden or nearly so: its Kane energy 2|p|²/m is under 0.01 eV. The first transition at that point whose mean Kane energy is 1 eV or more lies 0.54 eV higher.", "Direct absorption that is under 1 per μm, but can still matter in a thick piece, begins at the least direct gap of 5.70 eV.", "Some polarisation reaches 1 per μm at 6.12 eV, and at 6.32 eV all of them do, a spread of 0.20 eV. By axis, it is first reached at 6.32 eV across c and 6.12 eV along c.", "Up to 13 eV, the mean ε₂, smoothed, has peaks of 1.1 at 7.4 eV, 3.8 at 9.9 eV and 3.9 at 10.8 eV.", "The onsets share the error of HSE06's gap. In our tests on crystals other than halides to which it gave 4 to 6 eV, HSE06 missed 14 measured band gaps by 0.4 eV on average, nearly always too narrow, and 28 edges of absorption by as much, either way."]}, "run_times": {"this_property": ["HSE06 single point with band energies (32 atoms, 3×3×3 k-mesh, bands at 3 k-points): 54 s on 16 vCPUs (AMD EPYC).", "r²SCAN single point with independent-particle optics (32 atoms, 54 k-points, 119 empty bands): 20 min on 4 vCPUs (AMD EPYC).", "r²SCAN single point with independent-particle optics (32 atoms, 54 k-points, 1 k-point for the optics, 88 empty bands): 15 s on 16 vCPUs (AMD EPYC).", "Together these used 96 vCPU-minutes."]}}